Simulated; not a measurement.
{"formula": "NaAm(CO3)2", "space_group": "Pmc2_1", "property": "Bader charges", "method": {"name": "r²SCAN, with Bader's analysis of the density", "program": "our DFT code", "known_error": "In our tests on over 100 crystals, our DFT code's and VASP's mean charges of an element differed by 0.01 e in the median, and by about 0.3 e at most, in perchlorates, where our DFT code's match a calculation with all the electrons."}, "notes": ["A Bader charge is not an oxidation state: in a salt it's usually smaller, and in an alloy it also counts how the atoms share the space.", "Our own script averages the atoms' charges, and gives any maximum of the density on a bond between two like atoms of a non-metal or metalloid to those atoms.", "The values leave out spin–orbit coupling.", "The remaining notes are on the crystal's structure and ground state.", "Nearly all the compounds of Am from which the hull is built are copies of like elements' compounds, so a missing competing phase is likelier than usual.", "A partly filled 5f shell has several states in r²SCAN, and a calculation can end in one that is up to 0.1 eV per atom above the lowest, with another gap and another ranking of the magnetic orders. In our tests against measurement, r²SCAN bound trivalent americium too weakly, by about 0.8 eV for each Am atom, and tetravalent by 0.4. So it can make americium divalent where it really isn't.", "The ground state's moments on americium are the spins alone, without the orbital moments that spin–orbit coupling brings. In trivalent americium, the usual kind, the orbital moment cancels the spin, so americium may really have no moment.", "r²SCAN puts the filled 5f levels of americium too high and the empty ones too low, so the real gap may be much wider than r²SCAN's, as it was by 1.5 to 2 eV in our tests of three dioxides.", "With spin–orbit coupling a gap in r²SCAN is usually too narrow, so it needn't be nearer the real one than the gap without.", "r²SCAN can choose the wrong magnetic order, or give one to a crystal that really has none."], "caution": "The crystal's structure or ground state is in some doubt; see the notes after the results.", "structure": {"cell": {"a": 5.119, "b": 6.366, "c": 7.08}, "sites": [["Na", "2a", 0, 0.0275, 0], ["Am", "2b", 0.5, 0.3625, 0.3068], ["C", "2a", 0, 0.4711, 0.9694], ["C", "2b", 0.5, 0.081, 0.7172], ["O", "2a", 0, 0.3483, 0.3892], ["O", "2b", 0.5, 0.2649, 0.6435], ["O", "4c", 0.2204, 0.3814, 0.0031], ["O", "4c", 0.2875, 0.0181, 0.253]], "relaxed_in": "r²SCAN", "starting_structure": "a guess, made by putting other elements into another crystal's structure, with its cell estimated from like compounds, by learned potentials and a fit to DFT's volumes"}, "values": {"mean_charges_e": {"Na": 0.9, "Am": 2.21, "C": 2.36, "O": -1.31}, "mean_basin_volumes_Å3": {"Na": 7.9, "Am": 17.0, "C": 3.3, "O": 14.0}}, "ground_state": {"method": "r²SCAN", "program": "our DFT code", "energy_above_hull_meV_per_atom": 0, "magnetic_order": "antiferromagnetic"}, "notes_on_the_results": {"notes": ["The remaining notes are on the crystal's structure and ground state.", "The ground state's band edges weren't searched for again with spin–orbit coupling, so its gap with that may be too wide."]}, "run_times": {"this_property": ["Our DFT code, r²SCAN single point with Bader charges (40 atoms, 80 k-points, spin-polarised): 3.0 min on 16 vCPUs (Intel Xeon)."]}}